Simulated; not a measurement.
{"formula": "Ba2RhPdGe", "space_group": "P4/nmm", "property": "orbital make-up of the electronic states", "method": {"name": "r²SCAN, with Löwdin's projections of the states", "program": "our DFT code", "known_error": "In our tests on 61 crystals, our DFT code and VASP agreed within 0.05 eV on a centre and 1 point on a share nine times in ten, but another choice of orbitals often changes a share by 10 to 60% of itself, and typically moves a centre by 0.1 eV, or by 0.3 for an early metal's d and 0.7 for a metal's p."}, "notes": ["Our DFT code projects the states on free atoms' orbitals, made orthogonal by Löwdin's method, and our own script averages over energy, so counts and shares are approximate.", "A shell's centre is the mean energy of the middle 80% of its filled states, over all its element's atoms, and its marks are the means around their 10% and 90% points. Its count includes its share of the bonds, so a formally empty shell has one too.", "Energies are from the Fermi level, and states are counted down to −12 eV, or −17 for Ba 5p, Ge 4s and Ge 4p. A shell may have gaps between its marks, so its centre is a mean and needn't be a level. Weight in a distant band can pull a mark far out, and the centre too.", "Densities of states are of both spins, and are converged to about 5%, except beside narrow peaks and in dips. Those at the Fermi level are averaged over about 0.1 eV, so beside a steep edge they take in its tail.", "The rest of the states lies in shells that aren't named, such as most elements' outer s, or in no orbital, as between the atoms. Most metals' empty p shells aren't projected on, so their neighbours' counts and shares take in part of that weight.", "The empty d shell of Ba is projected on for the shares, and not for the counts.", "The d shell of Ba is wide enough to take in part of the neighbours' states, so its weight at the Fermi level can be too high.", "These states are calculated without spin–orbit coupling, which would split Ba 5p."], "structure": {"origin_choice": 2, "cell": {"a": 4.356, "c": 15.471}, "sites": [["Ba", "2c", 0.25, 0.25, 0.1757], ["Ba", "2c", 0.25, 0.25, 0.5972], ["Rh", "2a", 0.75, 0.25, 0], ["Pd", "2c", 0.25, 0.25, 0.3829], ["Ge", "2c", 0.25, 0.25, 0.9215]], "relaxed_in": "r²SCAN", "starting_structure": "a calculated one from the Alexandria database"}, "values": {"filled_shells": {"Ba 5p": {"electrons_per_atom": 6.0, "centre_eV": -13.95, "lower_mark_eV": -14.2, "upper_mark_eV": -13.6}, "Rh 4d": {"electrons_per_atom": 8.4, "centre_eV": -2.89, "lower_mark_eV": -4.6, "upper_mark_eV": -1.5}, "Pd 4d": {"electrons_per_atom": 9.7, "centre_eV": -2.81, "lower_mark_eV": -3.1, "upper_mark_eV": -2.6}, "Ge 4s": {"electrons_per_atom": 1.6, "centre_eV": -8.92, "lower_mark_eV": -9.7, "upper_mark_eV": -4.6}, "Ge 4p": {"electrons_per_atom": 3.1, "centre_eV": -3.0, "lower_mark_eV": -5.1, "upper_mark_eV": -0.8}}, "states_at_the_fermi_level_per_eV_per_atom": 0.37, "mean_states_per_eV_per_atom_in_ranges_from_the_fermi_level": {"−1.5 to 0 eV": 0.42, "−0.3 to 0 eV": 0.41, "0 to 0.3 eV": 0.61, "0 to 1.5 eV": 0.75}, "shares_at_the_fermi_level_percent": {"Ba 5d": 49, "Rh 4d": 20, "Ge 4p": 13, "Pd 4d": 2, "Ge 4s": 1, "the rest": 16}, "states_at_the_fermi_level_per_eV_per_atom_of_its_element": {"Ba 5d": 0.46, "Rh 4d": 0.36, "Pd 4d": 0.03, "Ge 4s": 0.012, "Ge 4p": 0.24}}, "ground_state": {"method": "r²SCAN", "program": "our DFT code", "energy_above_hull_meV_per_atom": 52, "magnetic_order": "none"}, "notes_on_the_results": {"notes": ["Within 1.5 eV of the Fermi level the density of states, per eV and atom and averaged over about 0.1 eV, is highest (0.89) at +1.15 eV. Within 1.5 eV of the Fermi level it is lowest (0.11) at −0.65 eV."]}, "run_times": {"this_property": ["Our DFT code, r²SCAN single point with density of states, 2 runs (10 atoms, 192 k-points, 1,125-point k-mesh for the density of states): 21 to 32 s each on 16 vCPUs.", "Of these, the runs added for the analysis of the shells (methods run: r²SCAN) used 5.6 vCPU-minutes.", "Of these, the runs added for the analysis of the Fermi level (methods run: r²SCAN) used 8.5 vCPU-minutes.", "A calculation may also rest on runs that weren't added for it."]}}